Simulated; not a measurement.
{"title": "Infrared bands before and after a step. Dissociative adsorption, on bare monoclinic ZrO₂(-111): SiMe₃(NMe₂) dissociates at its bond to NMe₂", "sort": "dissociative adsorption", "process": "Steps of this sort occur in an inhibitor's adsorption for area-selective deposition. These molecules and this surface are one of many combinations that were calculated for comparison, and need not be a working process.", "equation": "SiMe₃(NMe₂) → SiMe₃* + NMe₂*", "notation": "A star marks what is bound to the surface. Me is methyl and NMe₂ is dimethylamido.", "surface": "bare monoclinic ZrO₂(-111)", "molecules": ["SiMe₃(NMe₂), (dimethylamino)trimethylsilane (DMATMS)"], "series": [{"series": "on several surfaces: SiMe₃(NMe₂) dissociates at its bond to NMe₂", "what_changes": "the surface", "here": "bare monoclinic ZrO₂(-111)"}, {"series": "on bare monoclinic ZrO₂(-111): a precursor of Si dissociates at its bond to NMe₂", "what_changes": "the rest of the precursor", "here": "SiMe₃(NMe₂)"}], "method": {"structures": "The slab was cut from the bulk crystal, with 3 trilayers, of which the lowest is held. Its back is bare and relaxed. The cell has r²SCAN+rVV10's own lattice constants. A learned potential (or in a few steps a rule) proposed the step's product, and r²SCAN+rVV10 in our DFT code relaxed it and the surface before the step. Lower forms may exist. The periodic cell is 11.97 by 12.18 Å at 114°, with about 10 Å of vacuum along z. For this record each method relaxed all but the 36 held atoms again, in that same cell, by our quasi-Newton optimiser on VASP's forces, to 0.015 eV/Å unless a doubt says otherwise.", "dft": "Plane-wave PAW DFT in VASP 6.6.1, with a cutoff of 520 eV, the Γ point alone, Gaussian smearing of 0.01 eV, a dipole correction, and no spin unless a note says so. A value is r²SCAN+rVV10's unless it names another method.", "vibrations": "Each method's force constants are from central differences of its forces, at ±0.03 Å, or ±0.015 Å for an H on C, N, O, F or another H. Only the atoms whose positions are listed move: the added and the reacting groups, some other groups whose bond to H the step stretches, shortens or turns, and some of the atoms that hold them. The others are held in place, and atoms that a translation of the slab relates share their constants.", "bands": "A band gathers nearby modes with one assignment, and gives their summed intensity and their mean wavenumber, weighted by the intensities of r²SCAN+rVV10's modes. Another method's modes, and those with every moving H replaced by D, are matched by overlap, and left out where that is poor. Modes under 300 cm⁻¹ aren't given, nor the slab's own, nor most that are dark because like groups move out of phase. A band's coupling is the kinetic energy that the held neighbours would have as free masses, as a share of its own. It's stated from 4%, where the band is less sure, and the band is left out from 8%, or from 30% for a ligand's own motion. Some that are given still lie among the slab's own phonons, and would mix with them.", "assignments": "Our code makes the assignments, by each bond's share of the potential energy and the bends' kinetic energies. Shares are rough for bends, and for bonds in a ring or a bridge, so a name with a share under half is unsure too. “On” lists a group's bonded neighbours, and a dash says nothing of a bond's order. Symmetric and antisymmetric compare a bridge's bonds to like atoms, and otherwise the like bonds of the atom that is named first. A skeletal bend changes the directions of the named atom's bonds to heavy atoms. Its share is scaled down above 1100 cm⁻¹, where such motion is mostly recoil. A force constant is the Cartesian one between the bond's two atoms, along the bond, and not a valence one.", "intensities": "An intensity is the usual double-harmonic one, per mole of cells, for only the named directions of the field. The normal one is from the slope of the whole cell's dipole, so it includes the slab's screening, and is that for a field in the vacuum. The in-plane one sums both directions, from PBEsol's Born charges by perturbation theory, with no dipole correction. These are rough on so few k-points, and what their sum misses zero by is taken off the slab's own heavy atoms. ", "anharmonicity": "“With anharmonicity” is an estimate for stretches of H, which takes each bond as a Morse oscillator whose exponent is from DFT's forces at ±0.06 Å, with one exponent for all of a carbon's H. It's rough for hydrogen-bonded groups."}, "known_errors": ["Against 27 measured bands of groups on oxides and nitrides, mostly as powders or films, r²SCAN+rVV10's wavenumbers (with anharmonicity for stretches of H, and otherwise harmonic) are a median 1.5% off, or 27 cm⁻¹, with 11 too high. 25 are within 6%, and the worst is 9% off. Of 24 differences of 20 cm⁻¹ or more between like bands, 19 have the right sign, and their median error is 60%. 2 more measured bands couldn't be matched with a calculated one. 1 hadn't finished, and couldn't turn the verdict. That missed our marks, which were a median of 2.5%, nine in ten within 6%, four signs in five, and differences to 50%.", "Intensities weren't checked on surfaces. In 21 measured bands of 8 small gases, r²SCAN+rVV10's are a median 18% off, and lie between 0.7 and 1.6 times the measured ones, which are themselves unsure by 10 to 20%.", "On 10 structures, letting one more shell of atoms move moved the bands above 1200 cm⁻¹ by a median of under 0.1% (at most 0.9%), and moved or split the lower ones by a median 0.7% (at most 7.4%). The former's intensities of over 10 km/mol changed by a median of under 1% (at most 87%).", "On 10 structures, a cutoff of 800 eV with finer grids (or on a metal a finer k-mesh and semicore shells) moved the bands above 1200 cm⁻¹ by a median 0.4% (at most 0.9%), and moved or split the lower ones by a median 0.2% (at most 2.1%). The former's intensities of over 10 km/mol changed by a median 3% (at most 25%).", "Wavenumbers are unscaled, and are for this one structure at rest, with its periodic images moving in phase. Overtones, Fermi resonances, line widths, temperature, other conformers and sites, and coupling to groups that are held are all left out."], "after_the_step": {"moving_atoms": "Zr₃SiC₅H₁₅NO", "modes_given": "46 of 78", "bands": [{"assignment": "antisymmetric C–H stretch of CH₃ on Si", "at": "C110 C114 C118", "modes": 6, "harmonic_per_cm": {"r²SCAN+rVV10": 3087, "rev-vdW-DF2": 3003, "PBEsol": 3030}, "range_per_cm": [3077, 3112], "with_anharmonicity_per_cm": 2958, "harmonic_with_D_per_cm": 2282, "normal_intensity_km_per_mol": {"r²SCAN+rVV10": 24, "rev-vdW-DF2": 22, "PBEsol": 12}, "in_plane_intensity_km_per_mol": {"PBEsol": 41}, "bond_Å": {"r²SCAN+rVV10": 1.095, "rev-vdW-DF2": 1.103, "PBEsol": 1.104}, "force_constant_eV_per_Å2": 29.9}, {"assignment": "antisymmetric C–H stretch of CH₃ on N", "at": "C122", "modes": 1, "harmonic_per_cm": {"r²SCAN+rVV10": 3067, "rev-vdW-DF2": 2981, "PBEsol": 2999}, "with_anharmonicity_per_cm": 2935, "harmonic_with_D_per_cm": 2273, "normal_intensity_km_per_mol": {"r²SCAN+rVV10": 3.7, "rev-vdW-DF2": 3.2, "PBEsol": 1.2}, "in_plane_intensity_km_per_mol": {"PBEsol": 31}, "bond_Å": {"r²SCAN+rVV10": 1.095, "rev-vdW-DF2": 1.103, "PBEsol": 1.105}, "force_constant_eV_per_Å2": 29.2}, {"assignment": "symmetric C–H stretch of CH₃ on Si", "at": "C110 C114 C118", "modes": 3, "harmonic_per_cm": {"r²SCAN+rVV10": 3003, "rev-vdW-DF2": 2926, "PBEsol": 2943}, "range_per_cm": [3001, 3007], "with_anharmonicity_per_cm": 2875, "harmonic_with_D_per_cm": 2158, "normal_intensity_km_per_mol": {"r²SCAN+rVV10": 0.6, "rev-vdW-DF2": 1.2, "PBEsol": 1.6}, "in_plane_intensity_km_per_mol": {"PBEsol": 10}, "bond_Å": {"r²SCAN+rVV10": 1.095, "rev-vdW-DF2": 1.104, "PBEsol": 1.104}, "force_constant_eV_per_Å2": 29.8}, {"assignment": "C–H stretch of CH₃ on N", "at": "C122", "modes": 1, "harmonic_per_cm": {"r²SCAN+rVV10": 2999, "rev-vdW-DF2": 2919, "PBEsol": 2937}, "with_anharmonicity_per_cm": 2868, "harmonic_with_D_per_cm": 2185, "normal_intensity_km_per_mol": {"r²SCAN+rVV10": 21, "rev-vdW-DF2": 17, "PBEsol": 9.5}, "in_plane_intensity_km_per_mol": {"PBEsol": 23}, "bond_Å": {"r²SCAN+rVV10": 1.096, "rev-vdW-DF2": 1.104, "PBEsol": 1.105}, "force_constant_eV_per_Å2": 28.8}, {"assignment": "antisymmetric C–H stretch of CH₃ on N", "at": "C124", "modes": 1, "harmonic_per_cm": {"r²SCAN+rVV10": 2994, "rev-vdW-DF2": 2912, "PBEsol": 2931}, "with_anharmonicity_per_cm": 2869, "harmonic_with_D_per_cm": 2216, "normal_intensity_km_per_mol": {"r²SCAN+rVV10": 13, "rev-vdW-DF2": 15, "PBEsol": 10}, "in_plane_intensity_km_per_mol": {"PBEsol": 91}, "bond_Å": {"r²SCAN+rVV10": 1.1, "rev-vdW-DF2": 1.108, "PBEsol": 1.11}, "force_constant_eV_per_Å2": 27.8}, {"assignment": "symmetric C–H stretch of CH₃ on N", "at": "C124", "modes": 1, "harmonic_per_cm": {"r²SCAN+rVV10": 2939, "rev-vdW-DF2": 2864, "PBEsol": 2885}, "with_anharmonicity_per_cm": 2814, "harmonic_with_D_per_cm": 2118, "normal_intensity_km_per_mol": {"r²SCAN+rVV10": 14, "rev-vdW-DF2": 13, "PBEsol": 23}, "in_plane_intensity_km_per_mol": {"PBEsol": 44}, "bond_Å": {"r²SCAN+rVV10": 1.101, "rev-vdW-DF2": 1.109, "PBEsol": 1.11}, "force_constant_eV_per_Å2": 27.5}, {"assignment": "C–H stretch of CH₃ on N", "at": "C122", "modes": 1, "harmonic_per_cm": {"r²SCAN+rVV10": 2765, "rev-vdW-DF2": 2691, "PBEsol": 2655}, "with_anharmonicity_per_cm": 2633, "harmonic_with_D_per_cm": 2014, "normal_intensity_km_per_mol": {"r²SCAN+rVV10": 11, "rev-vdW-DF2": 9.9, "PBEsol": 9.4}, "in_plane_intensity_km_per_mol": {"PBEsol": 51}, "bond_Å": {"r²SCAN+rVV10": 1.121, "rev-vdW-DF2": 1.13, "PBEsol": 1.136}, "force_constant_eV_per_Å2": 23.1}, {"assignment": "antisymmetric deformation of CH₃ on N", "at": "C122 C124", "share_percent": 70, "mixed_with": "umbrella of CH₃ on N (25%)", "modes": 2, "harmonic_per_cm": {"r²SCAN+rVV10": 1530, "rev-vdW-DF2": 1483, "PBEsol": 1465}, "range_per_cm": [1509, 1543], "by_field_per_cm": {"normal": 1534, "in_plane": 1528}, "harmonic_with_D_per_cm": 1122, "normal_intensity_km_per_mol": {"r²SCAN+rVV10": 5.7, "rev-vdW-DF2": 5.3, "PBEsol": 5.2}, "in_plane_intensity_km_per_mol": {"PBEsol": 13}}, {"assignment": "antisymmetric deformation of CH₃ on N", "at": "C124", "share_percent": 70, "mixed_with": "umbrella of CH₃ on N (22%)", "modes": 1, "harmonic_per_cm": {"r²SCAN+rVV10": 1472, "rev-vdW-DF2": 1428, "PBEsol": 1404}, "harmonic_with_D_per_cm": 1063, "normal_intensity_km_per_mol": {"r²SCAN+rVV10": 2.7, "rev-vdW-DF2": 2.5, "PBEsol": 3.8}, "in_plane_intensity_km_per_mol": {"PBEsol": 9.6}}, {"assignment": "antisymmetric deformation of CH₃ on Si", "at": "C110 C114 C118", "share_percent": 79, "mixed_with": "antisymmetric deformation of CH₃ on N (16%)", "modes": 7, "harmonic_per_cm": {"r²SCAN+rVV10": 1445, "rev-vdW-DF2": 1405, "PBEsol": 1378}, "range_per_cm": [1427, 1455], "by_field_per_cm": {"normal": 1449, "in_plane": 1444}, "harmonic_with_D_per_cm": 1041, "normal_intensity_km_per_mol": {"r²SCAN+rVV10": 6.4, "rev-vdW-DF2": 5.9, "PBEsol": 7.1}, "in_plane_intensity_km_per_mol": {"PBEsol": 25}}, {"assignment": "umbrella of CH₃ on N", "at": "C122 C124", "share_percent": 57, "mixed_with": "antisymmetric deformation of CH₃ on N (25%); antisymmetric deformation of CH₃ on Si (17%)", "modes": 2, "harmonic_per_cm": {"r²SCAN+rVV10": 1434, "rev-vdW-DF2": 1394, "PBEsol": 1363}, "range_per_cm": [1424, 1449], "harmonic_with_D_per_cm": 1055, "normal_intensity_km_per_mol": {"r²SCAN+rVV10": 1.6, "rev-vdW-DF2": 1.4, "PBEsol": 1.7}, "in_plane_intensity_km_per_mol": {"PBEsol": 5.3}}, {"assignment": "umbrella of CH₃ on Si", "at": "C110 C114 C118", "modes": 3, "harmonic_per_cm": {"r²SCAN+rVV10": 1259, "rev-vdW-DF2": 1231, "PBEsol": 1203}, "range_per_cm": [1255, 1268], "by_field_per_cm": {"normal": 1268, "in_plane": 1257}, "harmonic_with_D_per_cm": 1003, "normal_intensity_km_per_mol": {"r²SCAN+rVV10": 14, "rev-vdW-DF2": 12, "PBEsol": 16}, "in_plane_intensity_km_per_mol": {"PBEsol": 100}}, {"assignment": "rock of CH₃ on N", "at": "C122 C124", "share_percent": 74, "modes": 1, "harmonic_per_cm": {"r²SCAN+rVV10": 1204, "rev-vdW-DF2": 1167, "PBEsol": 1153}, "normal_intensity_km_per_mol": {"r²SCAN+rVV10": 4.8, "rev-vdW-DF2": 4.6, "PBEsol": 4.2}, "in_plane_intensity_km_per_mol": {"PBEsol": 2.7}}, {"assignment": "rock of CH₃ on N", "at": "C122 C124", "share_percent": 68, "mixed_with": "antisymmetric N–C stretch of CH₃ on N (17%)", "modes": 3, "harmonic_per_cm": {"r²SCAN+rVV10": 1124, "rev-vdW-DF2": 1093, "PBEsol": 1097}, "range_per_cm": [1117, 1140], "normal_intensity_km_per_mol": {"r²SCAN+rVV10": 4.3, "rev-vdW-DF2": 4.5, "PBEsol": 3.8}, "in_plane_intensity_km_per_mol": {"PBEsol": 88}}, {"assignment": "rock of CH₃ on N", "at": "C122", "share_percent": 44, "mixed_with": "antisymmetric N–C stretch of CH₃ on N (42%)", "modes": 1, "harmonic_per_cm": {"r²SCAN+rVV10": 1042, "rev-vdW-DF2": 1014, "PBEsol": 1009}, "harmonic_with_D_per_cm": 820, "normal_intensity_km_per_mol": {"r²SCAN+rVV10": 1.3, "rev-vdW-DF2": 0.8, "PBEsol": 0.2}, "in_plane_intensity_km_per_mol": {"PBEsol": 15}}, {"assignment": "Si–O stretch of O on Si and two Zr", "at": "O107", "share_percent": 60, "mixed_with": "skeletal bend at Si on three C and O (17%)", "modes": 1, "harmonic_per_cm": {"r²SCAN+rVV10": 899, "rev-vdW-DF2": 866, "PBEsol": 862}, "harmonic_with_D_per_cm": 882, "normal_intensity_km_per_mol": {"r²SCAN+rVV10": 190, "rev-vdW-DF2": 120, "PBEsol": 170}, "in_plane_intensity_km_per_mol": {"PBEsol": 41}, "bond_Å": {"r²SCAN+rVV10": 1.656, "rev-vdW-DF2": 1.675, "PBEsol": 1.672}, "force_constant_eV_per_Å2": 21.3}, {"assignment": "symmetric N–C stretch of CH₃ on N", "at": "C122 C124", "modes": 1, "harmonic_per_cm": {"r²SCAN+rVV10": 884, "rev-vdW-DF2": 859, "PBEsol": 892}, "harmonic_with_D_per_cm": 793, "normal_intensity_km_per_mol": {"r²SCAN+rVV10": 1.1, "rev-vdW-DF2": 46, "PBEsol": 13}, "in_plane_intensity_km_per_mol": {"PBEsol": 29}, "bond_Å": {"r²SCAN+rVV10": 1.472, "rev-vdW-DF2": 1.477, "PBEsol": 1.466}, "force_constant_eV_per_Å2": 16.8}, {"assignment": "rock of CH₃ on Si", "at": "C110 C114 C118", "share_percent": 69, "modes": 3, "harmonic_per_cm": {"r²SCAN+rVV10": 846, "rev-vdW-DF2": 828, "PBEsol": 819}, "range_per_cm": [826, 851], "by_field_per_cm": {"normal": 837, "in_plane": 846}, "harmonic_with_D_per_cm": 732, "normal_intensity_km_per_mol": {"r²SCAN+rVV10": 6.3, "rev-vdW-DF2": 19, "PBEsol": 7.3}, "in_plane_intensity_km_per_mol": {"PBEsol": 350}}, {"assignment": "rock of CH₃ on Si", "at": "C110 C114 C118", "share_percent": 63, "mixed_with": "antisymmetric Si–C stretch of CH₃ on Si (26%)", "modes": 2, "harmonic_per_cm": {"r²SCAN+rVV10": 754, "rev-vdW-DF2": 739, "PBEsol": 730}, "range_per_cm": [750, 756], "harmonic_with_D_per_cm": 616, "normal_intensity_km_per_mol": {"r²SCAN+rVV10": 0.7, "rev-vdW-DF2": 0.7, "PBEsol": 0.6}, "in_plane_intensity_km_per_mol": {"PBEsol": 94}}, {"assignment": "antisymmetric Si–C stretch of CH₃ on Si", "at": "C110 C114 C118", "share_percent": 53, "mixed_with": "rock of CH₃ on Si (44%)", "modes": 2, "harmonic_per_cm": {"r²SCAN+rVV10": 681, "rev-vdW-DF2": 664, "PBEsol": 658}, "range_per_cm": [679, 685], "harmonic_with_D_per_cm": 555, "normal_intensity_km_per_mol": {"r²SCAN+rVV10": 0.1, "rev-vdW-DF2": 0.1, "PBEsol": 0.1}, "in_plane_intensity_km_per_mol": {"PBEsol": 3.8}, "bond_Å": {"r²SCAN+rVV10": 1.867, "rev-vdW-DF2": 1.878, "PBEsol": 1.872}, "force_constant_eV_per_Å2": 14.8}, {"assignment": "symmetric Si–C stretch of CH₃ on Si", "at": "C110 C114 C118", "modes": 1, "harmonic_per_cm": {"r²SCAN+rVV10": 622, "rev-vdW-DF2": 603, "PBEsol": 611}, "harmonic_with_D_per_cm": 550, "normal_intensity_km_per_mol": {"r²SCAN+rVV10": 0.3, "rev-vdW-DF2": 0.3, "PBEsol": 0.4}, "in_plane_intensity_km_per_mol": {"PBEsol": 0.5}, "bond_Å": {"r²SCAN+rVV10": 1.867, "rev-vdW-DF2": 1.878, "PBEsol": 1.872}, "force_constant_eV_per_Å2": 14.8}, {"assignment": "skeletal bend at N on two C and two Zr", "at": "N123", "share_percent": 59, "mixed_with": "rock of CH₃ on N (16%)", "modes": 1, "harmonic_per_cm": {"r²SCAN+rVV10": 539, "rev-vdW-DF2": 522, "PBEsol": 516}, "harmonic_with_D_per_cm": 458, "normal_intensity_km_per_mol": {"r²SCAN+rVV10": 2.9, "rev-vdW-DF2": 2.6, "PBEsol": 2.2}, "in_plane_intensity_km_per_mol": {"PBEsol": 0.2}}, {"assignment": "skeletal bend at N on two C and two Zr", "at": "N123", "share_percent": 35, "mixed_with": "antisymmetric Zr–N stretch of N on two C and two Zr (24%); skeletal bend at Zr on N and six O (23%)", "coupling_percent": 7, "modes": 1, "harmonic_per_cm": {"r²SCAN+rVV10": 374, "rev-vdW-DF2": 359, "PBEsol": 357}, "harmonic_with_D_per_cm": 344, "normal_intensity_km_per_mol": {"r²SCAN+rVV10": 9.5, "rev-vdW-DF2": 8.8, "PBEsol": 7.0}, "in_plane_intensity_km_per_mol": {"PBEsol": 150}}], "strongest_left_out_for_their_coupling": ["skeletal bend at Si on three C and O", "skeletal bend at Zr on N and six O"], "agreement": "rev-vdW-DF2's wavenumbers lie a mean 2.8% below r²SCAN+rVV10's, and it agrees on the order of 40 of 40 pairs of bands 20 to 200 cm⁻¹ apart. PBEsol's wavenumbers lie a mean 3.1% below r²SCAN+rVV10's, and it agrees on the order of 40 of 40 pairs of bands 20 to 200 cm⁻¹ apart.", "positions_Å": "Zr83 2.16 9.19 12.01; Zr90 -3.56 9.51 12.30; Zr97 -0.70 10.96 12.73; O107 1.09 10.08 13.71; Si109 1.45 10.04 15.33; C110 1.56 8.26 15.87; H111 2.38 7.75 15.36; H112 1.75 8.18 16.95; H113 0.64 7.71 15.65; C114 3.06 10.91 15.71; H115 3.92 10.32 15.37; H116 3.16 11.06 16.79; H117 3.13 11.90 15.24; C118 0.08 10.93 16.23; H119 -0.06 11.95 15.86; H120 0.31 11.01 17.30; H121 -0.88 10.41 16.14; C122 -2.84 9.07 14.88; N123 -2.71 10.39 14.23; C124 -3.38 11.38 15.08; H125 -3.43 8.31 14.30; H126 -3.40 9.15 15.81; H127 -1.87 8.59 15.08; H128 -3.22 12.39 14.73; H129 -2.99 11.33 16.11; H130 -4.47 11.22 15.14"}, "difference_spectrum": {"about": "r²SCAN+rVV10's harmonic spectrum of the moving groups alone, after the step less before, for a field along the normal, with Gaussian lines 20 cm⁻¹ wide at half height. These are its largest peaks above 960 cm⁻¹ that come from the bands given, each as the km/mol of one line of the same height. A band that only shifts makes a loss beside a gain, though one of the two can be too low or too weak to be listed. Gases aren't included. Nor are any groups that were held, whose intensities can change by as much or more, as an adsorbate screens or turns them.", "peaks": [{"per_cm": 3086, "gain": 21, "mostly": "antisymmetric C–H stretch of CH₃ on Si"}, {"per_cm": 2998, "gain": 33, "mostly": "C–H stretch of CH₃ on N"}, {"per_cm": 2939, "gain": 14, "mostly": "symmetric C–H stretch of CH₃ on N"}, {"per_cm": 2765, "gain": 11, "mostly": "C–H stretch of CH₃ on N"}, {"per_cm": 1543, "gain": 4.2, "mostly": "antisymmetric deformation of CH₃ on N"}, {"per_cm": 1509, "gain": 1.5, "mostly": "antisymmetric deformation of CH₃ on N"}, {"per_cm": 1453, "gain": 5.3, "mostly": "antisymmetric deformation of CH₃ on Si"}, {"per_cm": 1268, "gain": 13, "mostly": "umbrella of CH₃ on Si"}, {"per_cm": 1204, "gain": 4.8, "mostly": "rock of CH₃ on N"}, {"per_cm": 1121, "gain": 4.1, "mostly": "rock of CH₃ on N"}, {"per_cm": 1042, "gain": 1.3, "mostly": "rock of CH₃ on N"}]}, "notes": ["No bands were calculated before the step, where the reacting site has only bare atoms."], "run_times": ["r²SCAN+rVV10 relaxation in VASP, after a rough warm-up in PBEsol (130 atoms): 2,073 s on 32 vCPUs (AMD EPYC).", "r²SCAN+rVV10 force constants and dipole derivatives by finite differences in VASP, after a rough warm-up in PBEsol, 8 runs (130 atoms): 2,666 to 17,647 s each on 32 vCPUs (AMD EPYC, Intel Xeon).", "rev-vdW-DF2 relaxation in VASP, after a rough warm-up in PBEsol (130 atoms): 1,944 s on 16 vCPUs (AMD EPYC).", "rev-vdW-DF2 force constants and dipole derivatives by finite differences in VASP, after a rough warm-up in PBEsol, 4 runs (130 atoms): 8,078 to 14,330 s each on 16 vCPUs (AMD EPYC, Intel Xeon).", "PBEsol relaxation in VASP, after a rough warm-up in PBEsol (130 atoms): 3,094 s on 16 vCPUs (AMD EPYC).", "PBEsol force constants and dipole derivatives by finite differences in VASP, after a rough warm-up in PBEsol, 4 runs (130 atoms): 4,565 to 8,002 s each on 16 vCPUs (AMD EPYC).", "PBEsol Born charges by perturbation theory in VASP, after a rough warm-up in PBEsol (130 atoms): 7,485 s on 16 vCPUs (AMD EPYC)."]}